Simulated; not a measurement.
{"formula": "BaZnB2O5", "space_group": "C2", "property": "band gap", "method": {"name": "HSE06, without phonons or spin–orbit coupling, but for the values that name the coupling", "program": "dft"}, "notes": ["HSE06's band edges were sought on its k-mesh, at points where the ground state's bands lie at or near their edges, and where its own levels pointed to a narrower gap. So a place that symmetry doesn't fix is usually taken from those bands, and is only rough.", "Coordinates of k are in the reciprocal axes of the conventional cell."], "structure": {"cell": {"a": 6.281, "b": 9.171, "c": 4.164, "beta": 99}, "sites": [["Ba", "2a", 0, 0, 0], ["Zn", "2b", 0, 0.4027, 0.5], ["B", "4c", 0.1725, 0.6915, 0.3748], ["O", "2b", 0, 0.7593, 0.5], ["O", "4c", 0.1999, 0.2776, 0.7821], ["O", "4c", 0.2122, 0.5465, 0.4103]], "relaxed_in": "r²SCAN", "starting_structure": "a calculated one, made by putting other elements into a structure from the Materials Project or the Crystallography Open Database and relaxing it with the learned potential PET-OMat"}, "values": {"band_gap_eV": 5.46, "gap_type": "indirect", "valence_top_at": "near k = (0.71, 0, −0.29)", "conduction_bottom_at": "Γ", "least_direct_gap_eV": 5.92, "least_direct_gap_at": "Γ", "band_gap_with_spin_orbit_eV": 5.45}, "ground_state": {"method": "r²SCAN", "program": "dft", "energy_above_hull_meV_per_atom": 9, "band_gap_eV": 4.17, "magnetic_order": "none"}, "notes_on_the_results": {"notes": ["The gap with spin–orbit coupling is HSE06's, less the 0.01 eV that the coupling takes from the gap in r²SCAN on this structure."], "on_the_method": {"known_error": "In our tests on crystals other than halides to which it gave 4 to 6 eV, HSE06 missed 14 measured band gaps by 0.4 eV on average, nearly always too narrow, and 28 edges of absorption by as much, either way."}}, "run_times": {"this_property": ["HSE06 single point with band energies (9 atoms, 54 k-points, bands at 5 k-points): 27 s on 16 vCPUs (Intel Xeon).", "r²SCAN+SOC single point with band energies (9 atoms, 80 k-points, with a search for the band edges over many further k-points): 17 s on 16 vCPUs (AMD EPYC).", "Together these used 12 vCPU-minutes.", "Of these, the runs added for a study of the band edges with spin–orbit coupling (methods run: r²SCAN+SOC) used 4.5 vCPU-minutes.", "A calculation may also rest on runs that weren't added for it."]}}